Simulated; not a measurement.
{"formula": "Ba2Sr2Bi2Se", "space_group": "I4/mmm", "property": "spin–orbit splittings at the band edges", "method": {"name": "r²SCAN with spin–orbit coupling", "program": "dft", "known_error": "In our tests on 11 semiconductors with no atom heavier than tellurium, r²SCAN's split-off energies were typically 5% under the measured ones (in Carrier and Wei, arXiv:cond-mat/0403409), while its gaps are usually too narrow, and its spin splittings have had only one test against measurement (Sakano et al., arXiv:1205.3005)."}, "notes": ["The bands, and so the gap, were made self-consistent with spin–orbit coupling, with no atom moved.", "The crystal has an inversion, which with time reversal keeps every level twofold, so no band's spins are split.", "Coordinates of k are in the reciprocal axes of the conventional cell.", "The remaining notes are on the crystal's structure and ground state.", "The ground state's two gaps alone don't show whether spin–orbit coupling has inverted the bands.", "Without spin–orbit coupling, the gap in r²SCAN+rVV10 of a compound of Pb, Bi or Po can be far wider than the real one, as it is in PbTe and Bi₂Te₃.", "With spin–orbit coupling a gap in r²SCAN+rVV10 is usually too narrow, unless the bands are inverted, so it needn't be nearer the real one than the gap without."], "caution": "Some of these results are doubtful; see the notes after them.", "structure": {"cell": {"a": 5.645, "c": 18.354}, "sites": [["Ba", "4e", 0, 0, 0.178], ["Sr", "4c", 0, 0.5, 0], ["Bi", "4e", 0, 0, 0.3706], ["Se", "2a", 0, 0, 0]], "relaxed_in": "r²SCAN+rVV10", "starting_structure": "a calculated one from the Alexandria database"}, "values": {"r²SCAN_gap_without_the_coupling_eV": 0.81, "r²SCAN_gap_with_the_coupling_eV": 0.42, "valence_top_at": "Γ", "conduction_bottom_at": "zone-boundary point k = (0, 0, 1)", "valence_spin_splitting_meV": 0, "valence_spin_splitting_coefficient_α_eV_Å": 0, "conduction_spin_splitting_meV": 0, "conduction_spin_splitting_coefficient_α_eV_Å": 0}, "ground_state": {"method": "r²SCAN+rVV10", "program": "dft", "energy_above_hull_meV_per_atom": 89, "magnetic_order": "none"}, "notes_on_the_results": {"notes": ["In so narrow a gap the coupling may have inverted the bands, which this calculation doesn't check.", "Without the coupling, neither edge is a threefold level that lies clear of the other bands, so no split-off energy is given."]}, "run_times": {"this_property": ["r²SCAN single point, 2 runs (7 atoms): 7 s (32 k-points) and 9 s (147 k-points) on 4 vCPUs (AMD EPYC).", "r²SCAN single point with band energies, 4 runs (7 atoms, 72 k-points): from 9 s (bands at 6 k-points) to 22 s (bands at 59 k-points) on 4 vCPUs (AMD EPYC), summing to 54 s.", "r²SCAN+SOC single point with band energies (7 atoms, 75 k-points, with a search for the band edges over many further k-points): 12 s on 16 vCPUs (AMD EPYC).", "Together these used 7.9 vCPU-minutes."]}}